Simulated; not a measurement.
{"formula": "YWN3", "space_group": "R3c", "property": "elastic stiffness", "method": {"name": "r²SCAN, from the stresses under strains of about 1% with the atoms relaxed, at 0 K", "program": "dft", "known_error": "In our tests of r²SCAN on semiconductors and insulators without moments, the bulk modulus was typically 6% from the measured one (167 crystals), and the shear modulus 4%, mostly too high (57)."}, "notes": ["The constants are the independent ones, in Voigt's notation, with x along a and y in the plane of a and b.", "The values leave out spin–orbit coupling.", "The remaining notes are on the crystal's structure and ground state.", "The gap in r²SCAN is typically 20 to 30% too narrow, by our tests.", "With spin–orbit coupling a gap in r²SCAN is usually too narrow, so it needn't be nearer the real one than the gap without."], "caution": "Some of these results are doubtful; see the notes after them.", "structure": {"cell": {"a": 5.544, "c": 13.78}, "sites": [["Y", "6a", 0, 0, 0], ["W", "6a", 0, 0, 0.2412], ["N", "18b", 0.0857, 0.3364, 0.3018]], "relaxed_in": "r²SCAN", "starting_structure": "a calculated one from the Materials Project"}, "values": {"bulk_modulus_GPa": null, "shear_modulus_GPa": null, "young_modulus_GPa": null, "poisson_ratio": null, "elastically_stable": null, "elastic_constants_GPa": {"C11": 386, "C12": 182, "C13": 100, "C33": 213, "C44": 24.4, "C14": 51.6}, "density_g_per_cm3": 8.55}, "ground_state": {"method": "r²SCAN", "program": "dft", "energy_above_hull_meV_per_atom": 46, "magnetic_order": "none"}, "notes_on_the_results": {"notes": ["No moduli are given, since a strain in the proportions ε₁ = −0.2, ε₂ = 0.2, ε₄ = 1 costs too little to tell whether the crystal is mechanically stable.", "The remaining notes are on the crystal's structure and ground state.", "The crystal lies 46 meV per atom above another structure of this formula, one from our own calculations in space group Pnma."]}, "run_times": {"this_property": ["r²SCAN relaxation in a fixed cell for the elastic constants, 4 runs (10 atoms, 196 k-points): from 12 s (6 steps) to 15 s (7 steps) on 16 vCPUs (AMD EPYC), summing to 56 s.", "r²SCAN relaxation in a fixed cell for the elastic constants (10 atoms, 196 k-points, 3 steps): 16 s on 4 vCPUs (AMD EPYC).", "Together these used 16 vCPU-minutes."]}}